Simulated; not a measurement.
{"formula": "ThO2", "space_group": "Fm-3m", "property": "the elastic constants, and the bulk, shear and Young's moduli", "method": {"name": "small strains, starting from the crystal as relaxed in revPBE", "program": "our DFT code", "run_in": "revPBE", "as_run": ["Our DFT code strained the relaxed crystal, in revPBE."], "in_general": "The cell is strained slightly along each independent direction, its atoms are relaxed, and the elastic constants are read from the stresses, in the ground state's own method and magnetic order. The moduli are Hill's means for a dense polycrystal at 0 K. They say how a perfect crystal gives at first, and nothing of when it yields or breaks. Our DFT code, VASP or ABINIT gives the forces and stresses, and our own scripts fit the constants to them. Outside our DFT code they also relax the atoms, and they correct VASP's stress for its cutoff."}, "notes": ["Our DFT code strained the relaxed crystal, in revPBE."], "structure": {"cell": {"a": 5.641}, "sites": [["Th", "4a", 0, 0, 0], ["O", "8c", 0.25, 0.25, 0.25]], "relaxed_in": "revPBE", "starting_structure": "a measured one from the Crystallography Open Database"}, "values": {"bulk_modulus_in_GPa": 180, "shear_modulus_in_GPa": 83, "Young's_modulus_in_GPa": 216}, "notes_on_the_results": {"notes": ["Elastic constants in GPa (atoms relaxed under strains of about 1%): C₁₁ = 342, C₁₂ = 98.7, C₄₄ = 64.3.", "A polycrystal, by Hill's mean: bulk modulus 180 GPa, shear modulus 83.3 GPa, Young's modulus 216 GPa, Poisson's ratio 0.30."]}, "run_times": {"this_calculation": ["Our DFT code, revPBE relaxation in a fixed cell for the elastic constants, 2 runs (3 atoms, 432 k-points, 3 steps): 6 s each on 4 vCPUs (Intel Xeon)."]}}